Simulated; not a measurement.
{"formula": "La4IrPdTe2", "space_group": "P2/m", "property": "Bader charges", "method": {"name": "r²SCAN+rVV10, with Bader's analysis of the density", "program": "our DFT code", "known_error": "In our tests on over 100 crystals, our DFT code's and VASP's mean charges of an element differed by 0.01 e in the median, and by about 0.3 e at most, in perchlorates, where our DFT code's match a calculation with all the electrons."}, "notes": ["A Bader charge is not an oxidation state: in a salt it's usually smaller, and in an alloy it also counts how the atoms share the space.", "Our own script averages the atoms' charges, and gives any maximum of the density on a bond between two like atoms of a non-metal or metalloid to those atoms.", "Electrons between the atoms, as in an electride, count as an atom's unless the density has a maximum there.", "The values leave out spin–orbit coupling."], "caution": "The crystal's structure or ground state is in some doubt; see the notes after the results.", "structure": {"cell": {"a": 7.432, "b": 4.285, "c": 8.029, "beta": 107.47}, "sites": [["La", "2m", 0.2496, 0, 0.786], ["La", "2n", 0.2296, 0.5, 0.2121], ["Ir", "1a", 0, 0, 0], ["Pd", "1e", 0.5, 0.5, 0], ["Te", "1f", 0, 0.5, 0.5], ["Te", "1g", 0.5, 0, 0.5]], "relaxed_in": "r²SCAN+rVV10", "starting_structure": "a calculated one from the Alexandria database"}, "values": {"mean_charges_e": {"La": 1.51, "Ir": -1.96, "Pd": -1.54, "Te": -1.28}, "mean_basin_volumes_Å3": {"La": 23.4, "Ir": 34.1, "Pd": 32.6, "Te": 41.7}}, "ground_state": {"method": "r²SCAN+rVV10", "program": "our DFT code", "energy_above_hull_meV_per_atom": 56, "magnetic_order": "ferromagnetic", "kind_of_order_is_decided_in_this_method": false}, "notes_on_the_results": {"notes": ["The remaining notes are on the crystal's structure and ground state.", "DFT often gives a metal weak moments that the real one lacks, so this one's may not be real."]}, "run_times": {"this_property": ["Our DFT code, r²SCAN+rVV10 single point with Bader charges (8 atoms, 384 k-points, spin-polarised): 73 s on 16 vCPUs (AMD EPYC)."]}}